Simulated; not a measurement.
{"material": "amorphous Si₅₉Al₄₁ oxynitride with 54% N", "family": "silicate glasses and oxynitrides", "design": {"base": "Si", "second": "Al", "second_percent": 41, "third": null, "third_percent": 0, "fourth": null, "fourth_percent": 0, "nitrogen": 54}, "nominal_atomic_percent": {"Al": 16.99, "N": 31.62, "O": 26.94, "Si": 24.45}, "method": "One cell of this glass, which learned potentials quenched from the melt and DFT then relaxed. One cell's values scatter about the glass's. Springs kept the hot anions from pairing. So fast a quench leaves more disorder than a real glass has, and the composition may really crystallise or unmix. VASP then calculated the cells in r²SCAN+rVV10 at one k-point, without spin. A cell counts as relaxed if no force is over 0.15 eV/Å. A learned potential proposes how the ions follow a strain or a field, and directions in which it slides are pinned. That can leave one cell's modulus a fifth too high. The moduli are Voigt's averages, an upper bound. Neighbours are counted within 1.32 times the cation's usual distance to its three nearest anions, and their means are over the cations. The mean bond length averages each kind of bond's median. The formation energy is from the elements' crystals and molecules, whose runs had their own cutoff and k-meshes, with no correction. The electrons' responses are plain r²SCAN's. The spectrum is of independent electrons on a finer mesh, with the empty bands raised by HSE06's shift. Tauc's line is fitted where α is 30,000 to 200,000 per cm, and no gap is given where it ends well below the cells' lowest transitions. The index is at 633 nm, from ε∞ in a finite field, with that spectrum's dispersion.", "check_against_measurements": {"summary": "Against measurements on dense films and bulk glasses of oxides and oxynitrides, this method's mean error, and its root-mean-square error in a change, were: density 1% low and 5% (45 cases); Young's modulus 18% low and 21% (29 cases); index 1% high and 3% (34 cases); dielectric constant κ 3% low and 37% (76 cases); Tauc gap 13% low and 23% (31 cases, and 1 with no value). Over amorphous materials of all sorts, they were 1% high and 2% for 50 bond lengths, and 1% high and 13% for 53 coordination numbers. No formation energy or thermal conductivity was compared.", "properties": {"density": {"bar": "met", "least_change_taken_as_resolved": "12%"}, "Young's modulus": {"bar": "missed, with an error in a change of 21% (23% among films), against a bar of 11% and 64% for predicting no change", "least_change_taken_as_resolved": "26%"}, "refractive index": {"bar": "missed, with an error in a change of 4.1% among films, against a bar of 3.5% and 19% for predicting no change", "least_change_taken_as_resolved": "7%"}, "dielectric constant κ": {"bar": "missed, with an error in a change of 37% (45% among films), against a bar of 15% and 90% for predicting no change", "least_change_taken_as_resolved": "45%"}, "Tauc gap": {"bar": "missed, with an error in a change of 23%, against a bar of 9% and 39% for predicting no change", "least_change_taken_as_resolved": "26%"}, "mean bond length": {"bar": "missed, with an error in a change of 2.7% among films, against a bar of 2% and 22% for predicting no change", "least_change_taken_as_resolved": "4%"}, "mean coordination number": {"bar": "missed, with an error in a change of 13% (15% among films), against a bar of 10% and 69% for predicting no change", "least_change_taken_as_resolved": "17%"}}}, "atoms_in_the_cell": {"Al": 16, "N": 32, "O": 26, "Si": 25}, "density_g_per_cm3": 2.948, "youngs_modulus_gpa": 184.352, "mean_coordination": 4.098, "mean_bond_length_angstrom": 1.768, "formation_energy_ev_per_atom": -1.945, "static_dielectric_constant": 7.888, "refractive_index": 1.85, "tauc_gap_ev": 4.776, "bulk_modulus_gpa": 129.447, "shear_modulus_gpa": 73.003, "electronic_dielectric_constant": 3.344, "hse06_gap_between_levels_at_gamma_ev": 3.976, "failures": [], "structure_from_the_learned_potential": {"cubic_cell_side_angstrom": 10.412, "positions_angstrom": {"Al": [[10.244, 4.174, 2.53], [10.009, 6.807, 10.026], [3.537, 9.917, 8.023], [5.042, 0.024, 4.905], [0.489, 0.421, 0.358], [2.626, 2.889, 4.987], [2.972, 2.388, 10.162], [2.419, 8.287, 9.735], [5.377, 6.111, 1.205], [5.597, 4.006, 7.18], [3.075, 7.968, 4.037], [9.444, 4.521, 8.271], [5.35, 7.618, 8.622], [7.017, 2.345, 9.573], [10.029, 1.789, 4.75], [1.393, 1.711, 7.545]], "N": [[6.97, 6.796, 5.091], [1.9, 9.045, 5.068], [7.512, 8.722, 2.907], [8.905, 3.374, 1.588], [9.861, 7.774, 1.33], [6.714, 5.389, 7.594], [3.891, 5.077, 1.626], [0.087, 0.649, 8.521], [3.086, 1.387, 8.317], [8.576, 5.541, 9.848], [4.915, 0.087, 6.892], [9.413, 0.228, 1.372], [1.818, 6.843, 0.214], [2.598, 4.188, 9.821], [8.853, 1.441, 6.259], [8.6, 1.279, 3.693], [9.152, 5.051, 6.452], [6.171, 1.452, 4.869], [4.377, 2.289, 0.961], [4.91, 8.648, 4.174], [7.078, 1.639, 0.982], [5.08, 7.913, 6.807], [4.273, 3.051, 6.026], [3.725, 6.42, 4.959], [1.539, 1.808, 0.783], [5.597, 6.345, 9.816], [0.959, 6.677, 5.742], [1.324, 1.548, 5.649], [2.863, 2.9, 3.171], [5.737, 2.567, 8.228], [7.245, 9.565, 5.534], [6.807, 8.776, 8.384]], "O": [[3.527, 0.76, 4.637], [1.098, 4.869, 1.636], [5.306, 10.357, 2.275], [2.795, 5.446, 7.44], [0.42, 5.588, 8.746], [1.447, 0.469, 3.164], [5.079, 7.738, 1.731], [1.607, 4.433, 5.359], [9.498, 8.073, 4.513], [7.57, 9.006, 0.403], [6.978, 5.508, 1.77], [1.893, 9.106, 8.179], [0.916, 3.406, 7.814], [10.022, 8.289, 9.063], [7.793, 0.717, 8.884], [0.38, 2.69, 3.337], [6.61, 4.094, 5.536], [1.994, 7.773, 2.736], [5.538, 0.172, 10.04], [6.786, 4.012, 10.14], [8.729, 2.887, 8.63], [9.79, 5.142, 3.892], [1.55, 9.335, 0.51], [4.016, 8.67, 9.215], [10.166, 9.156, 6.605], [5.391, 3.568, 3.296]], "Si": [[7.524, 5.45, 6.077], [1.653, 1.963, 2.453], [2.412, 5.249, 0.77], [6.962, 9.854, 9.613], [5.787, 8.825, 2.629], [5.614, 2.997, 4.767], [6.2, 9.24, 6.908], [7.718, 0.848, 5.079], [0.009, 5.311, 5.33], [8.994, 1.396, 7.935], [4.564, 1.756, 7.375], [1.122, 7.921, 1.437], [0.246, 9.365, 8.103], [5.518, 1.052, 1.071], [8.481, 1.642, 1.959], [7.908, 4.543, 0.896], [8.702, 9.043, 1.59], [2.454, 5.844, 5.885], [4.141, 3.486, 2.218], [6.901, 5.506, 9.267], [5.211, 7.265, 5.284], [2.016, 0.248, 4.675], [7.874, 8.234, 4.515], [1.766, 4.667, 8.49], [0.439, 8.257, 5.431]]}}, "structure_relaxed_by_dft": {"cubic_cell_side_angstrom": 10.402, "positions_angstrom": {"Al": [[10.237, 4.171, 2.534], [9.997, 6.8, 10.019], [3.531, 9.913, 8.028], [5.04, 0.016, 4.903], [0.471, 0.427, 0.335], [2.629, 2.884, 4.971], [2.967, 2.395, 10.148], [2.414, 8.282, 9.734], [5.368, 6.109, 1.2], [5.605, 4.004, 7.153], [3.077, 7.959, 4.027], [9.435, 4.516, 8.267], [5.338, 7.613, 8.624], [6.995, 2.339, 9.564], [10.03, 1.784, 4.746], [1.393, 1.712, 7.541]], "N": [[6.976, 6.782, 5.079], [1.912, 9.032, 5.075], [7.498, 8.721, 2.913], [8.888, 3.374, 1.599], [9.838, 7.764, 1.327], [6.731, 5.37, 7.58], [3.881, 5.083, 1.636], [0.083, 0.648, 8.537], [3.086, 1.391, 8.316], [8.566, 5.539, 9.844], [4.902, 0.079, 6.885], [9.404, 0.226, 1.376], [1.811, 6.842, 0.221], [2.599, 4.195, 9.812], [8.851, 1.45, 6.259], [8.603, 1.271, 3.695], [9.155, 5.028, 6.445], [6.173, 1.439, 4.863], [4.381, 2.306, 0.944], [4.907, 8.639, 4.174], [7.073, 1.629, 0.982], [5.087, 7.883, 6.805], [4.278, 3.039, 6.014], [3.728, 6.404, 4.932], [1.533, 1.802, 0.77], [5.572, 6.316, 9.795], [0.959, 6.671, 5.738], [1.331, 1.541, 5.651], [2.864, 2.885, 3.155], [5.749, 2.565, 8.203], [7.247, 9.55, 5.543], [6.796, 8.772, 8.39]], "O": [[3.531, 0.757, 4.624], [1.089, 4.858, 1.624], [5.291, 10.353, 2.269], [2.783, 5.446, 7.426], [0.417, 5.592, 8.745], [1.434, 0.465, 3.167], [5.074, 7.74, 1.715], [1.61, 4.424, 5.342], [9.495, 8.072, 4.506], [7.544, 9.009, 0.419], [6.963, 5.508, 1.771], [1.889, 9.103, 8.174], [0.913, 3.403, 7.809], [9.997, 8.275, 9.045], [7.786, 0.722, 8.883], [0.38, 2.689, 3.339], [6.607, 4.083, 5.523], [1.989, 7.774, 2.735], [5.526, 0.2, 10.016], [6.781, 4.003, 10.133], [8.73, 2.888, 8.637], [9.787, 5.158, 3.881], [1.531, 9.332, 0.503], [4.007, 8.663, 9.211], [10.16, 9.151, 6.597], [5.387, 3.56, 3.286]], "Si": [[7.53, 5.436, 6.062], [1.646, 1.953, 2.441], [2.407, 5.253, 0.772], [6.949, 9.852, 9.612], [5.776, 8.821, 2.626], [5.615, 2.98, 4.752], [6.197, 9.221, 6.91], [7.72, 0.839, 5.078], [0.013, 5.304, 5.323], [8.986, 1.399, 7.938], [4.568, 1.752, 7.365], [1.108, 7.92, 1.44], [0.241, 9.357, 8.099], [5.507, 1.058, 1.07], [8.473, 1.637, 1.963], [7.9, 4.543, 0.898], [8.685, 9.034, 1.597], [2.457, 5.838, 5.868], [4.136, 3.487, 2.209], [6.89, 5.499, 9.254], [5.214, 7.247, 5.28], [2.022, 0.243, 4.673], [7.866, 8.225, 4.515], [1.763, 4.67, 8.484], [0.445, 8.252, 5.423]]}}, "run_times": ["melt and quench on the learned potential PET-MAD-S 1.6 (with VASP's single points, to correct its pressure), 6 runs (94 to 99 atoms): 6,907 to 8,104 s each on 4 vCPUs (AMD EPYC).", "r²SCAN+rVV10 relaxation in VASP, 6 runs (94 to 99 atoms): 170 to 372 s each on 16 vCPUs (AMD EPYC, Intel Xeon).", "r²SCAN response to a field in VASP, 4 runs (99 atoms): 734 to 982 s each on 16 vCPUs (AMD EPYC).", "r²SCAN+rVV10 force constants in VASP, 4 runs (99 atoms): 424 to 783 s each on 16 vCPUs (AMD EPYC).", "r²SCAN+rVV10 elastic constants in VASP, 6 runs (94 to 99 atoms): 501 to 1,068 s each on 16 vCPUs (AMD EPYC, Intel Xeon).", "HSE06 levels in VASP, 4 runs (99 atoms): 110 to 130 s each on 16 vCPUs (AMD EPYC).", "r²SCAN optical spectrum in VASP, 4 runs (99 atoms): 496 to 602 s each on 16 vCPUs (AMD EPYC)."]}